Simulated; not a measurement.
{"formula": "Ca2LaNi2", "space_group": "C2/c", "property": "relaxed structure and formation energy", "method": {"name": "r²SCAN", "program": "dft", "known_error": "On alloys and other crystals with few anions or none in our tests, it missed measured formation enthalpies by 0.05 eV per atom and volumes by 1.5% on average. Its competing phases and elements may have used any of our builds. Put on one zero, their energies agreed within 0.13 meV per atom in nine of ten, but about one magnetic run in fifty ended in another state."}, "notes": ["A learned potential took the relaxation's first steps, and DFT finished it. No distortion of lower symmetry was looked for, except any that an order of spins or orbitals brings, so the crystal may be unstable against one.", "The hull is built from a list of measured and predicted phases of these elements, in the same method. Most of those were relaxed by a learned potential and then loosely by DFT, which in a few left the potential's cell as it was.", "In our tests the cohesive energies of 22 transition metals missed by 0.4 eV per atom on average, and a compound carries its elements' errors in proportion.", "The states at the Fermi level are averaged over about 0.1 eV.", "The formation energy is relative to fcc Ca, double hcp La and ferromagnetic fcc Ni.", "Our list of phases has no other structure of this formula, so none was compared."], "structure": {"cell": {"a": 13.425, "b": 5.93, "c": 7.264, "beta": 116.82}, "sites": [["Ca", "8f", 0.2001, 0.0849, 0.2868], ["La", "4e", 0, 0.6396, 0.25], ["Ni", "8f", 0.0366, 0.1509, 0.4341]], "relaxed_in": "r²SCAN", "before_relaxation": {"source": "a calculated one from the Alexandria database", "space_group": "C2/c", "cell": {"a": 13.229, "b": 5.959, "c": 7.37, "beta": 117.98}, "sites": [["Ca", "8f", 0.2047, 0.079, 0.2935], ["La", "4e", 0, 0.6362, 0.25], ["Ni", "8f", 0.0394, 0.1579, 0.4375]]}}, "values": {"formation_energy_eV_per_atom": -0.077, "energy_above_hull_meV_per_atom": 88, "cohesive_energy_eV_per_atom": 3.56, "band_gap_eV": 0.0, "states_at_fermi_level_per_eV_per_atom": 0.7, "unenhanced_sommerfeld_coefficient_mJ_per_K2_per_mol_of_atoms": 1.66, "density_g_per_cm3": 4.33, "volume_Å3_per_atom": 25.8, "magnetic_order": "none", "dimensions_of_bonding": 3, "is_polar": false, "nearest_neighbours_Å": {"Ni–Ni": 2.4, "La–Ni": 2.84, "Ca–Ni": 2.87}, "neighbours": {"Ca": "4 Ni (3 at 2.87 and 1 at 3.55 Å), 3 Ca at 3.39 Å and 1 La at 3.69 Å", "La": "6 Ni (2 at 2.84, 2 at 3.14 and 2 at 3.26 Å), 4 Ca (2 at 3.69 and 2 at 3.95 Å) and 2 La at 3.99 Å", "Ni": "2 Ni at 2.40 and 2.44 Å (114° apart), 3 La (1 at 2.84, 1 at 3.14 and 1 at 3.26 Å) and 4 Ca (3 at 2.87 and 1 at 3.55 Å)"}, "lowest_mixture_of_other_formulas": [{"formula": "La7Ni16", "space_group": "I-42m", "share_of_atoms": 0.511, "formation_energy_eV_per_atom": -0.278, "structure_is_from": "the Materials Project"}, {"formula": "Ca", "share_of_atoms": 0.4}, {"formula": "LaNi", "space_group": "Cmcm", "share_of_atoms": 0.089, "formation_energy_eV_per_atom": -0.264, "structure_is_from": "the Materials Project"}], "energy_above_that_mixture_meV_per_atom": 88}, "notes_on_the_results": {"notes": ["No lower state came from starting with parallel or opposed spins."]}, "run_times": {"relaxation_and_ground_state": ["The learned potential PET-OMat, first guess at the structure, which DFT may not use (10 atoms): 13 s on 4 vCPUs (AMD EPYC).", "r²SCAN single point, 3 runs (10 atoms): from 20 s (36 k-points, spin-polarised) to 38 s (120 k-points, light settings) on 4 vCPUs, summing to 88 s.", "r²SCAN single point, 9 runs: from 11 s (10 atoms, 120 k-points, spin-polarised, light settings) to 94 s (20 atoms, 90 k-points, spin-polarised, light settings) on 16 vCPUs, summing to 3.7 min.", "r²SCAN relaxation (10 atoms, 180 k-points, 6 steps): 17 s on 16 vCPUs (AMD EPYC).", "r²SCAN single point with band energies (10 atoms, 200 k-points, bands at 258 k-points): 53 s on 16 vCPUs (Intel Xeon).", "Together these used 85 vCPU-minutes."]}}